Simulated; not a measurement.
{"formula": "Si2C3H6Cl4", "space_group": "P-1", "property": "Bader charges", "method": {"name": "r²SCAN+rVV10, with Bader's analysis of the density", "program": "our DFT code", "known_error": "In our tests on over 100 crystals, our DFT code's and VASP's mean charges of an element differed by 0.01 e in the median, and by about 0.3 e at most, in perchlorates, where our DFT code's match a calculation with all the electrons."}, "notes": ["Sites are numbered by element in the order of the structure's list, and are given only where an element's atoms differ by 0.05 e or more.", "A Bader charge is not an oxidation state: in a salt it's usually smaller, and in an alloy it also counts how the atoms share the space.", "Our own script averages the atoms' charges, and gives any maximum of the density on a bond between two like atoms of a non-metal or metalloid to those atoms.", "The remaining notes are on the crystal's structure and ground state.", "In a crystal of molecules, the gap in r²SCAN+rVV10 was typically 35 to 45% narrower than by G₀W₀ in our tests."], "values": {"mean_charges_e": {"Si": 2.93, "C": -1.04, "H": 0.06, "Cl": -0.78}, "charges_of_unlike_sites_e": {"C1": -0.86, "C2": -1.48, "C3": -0.78}, "mean_basin_volumes_Å3": {"Si": 4.6, "C": 13.3, "H": 6.7, "Cl": 33.6}}, "structure": {"cell": {"a": 6.633, "b": 8.795, "c": 9.048, "alpha": 82.83, "beta": 67.77, "gamma": 70.48}, "sites": [["Si", "2i", 0.0865, 0.4718, 0.1546], ["Si", "2i", 0.1819, 0.154, 0.7578], ["C", "2i", -0.0104, 0.1115, 0.6773], ["C", "2i", 0.0504, 0.321, 0.9073], ["C", "2i", 0.2212, 0.3282, 0.984], ["H", "2i", 0.062, 0.7915, 0.4014], ["H", "2i", 0.0944, 0.7112, 0.0003], ["H", "2i", 0.1643, 0.9012, 0.2262], ["H", "2i", 0.0781, -0.0009, 0.6093], ["H", "2i", 0.2943, 0.2091, 0.0288], ["H", "2i", 0.3655, 0.3616, 0.8947], ["Cl", "2i", 0.1558, 0.6147, 0.6724], ["Cl", "2i", 0.3279, 0.4713, 0.2442], ["Cl", "2i", 0.3219, 0.9474, 0.8695], ["Cl", "2i", 0.4551, 0.2, 0.576]], "relaxed_in": "r²SCAN+rVV10", "starting_structure": "a measured one from the Crystallography Open Database"}, "ground_state": {"method": "r²SCAN+rVV10", "program": "our DFT code", "energy_above_hull_meV_per_atom": 28, "magnetic_order": "none"}, "notes_on_the_results": {"notes": ["The basins leave out 3% of the cell, where the density is under 0.001 electrons per bohr³."]}, "run_times": {"this_property": ["Our DFT code, r²SCAN+rVV10 single point with Bader charges (30 atoms, 96 k-points): 20 s on 16 vCPUs (AMD EPYC)."]}}